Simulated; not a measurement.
{"fragment": "Al(hfac)(CH3)", "formula": "AlC6H4O2F6", "abbreviations": {"hfac": "hexafluoroacetylacetonate, C5HO2F6"}, "face": "Rh(211)", "about": "Part of a network of reactions for the thermal atomic layer deposition of Rh on itself. The slab was cut from the crystal at rev-vdW-DF2's lattice (a = 3.811 Å), and is 8.4 Å thick, with its lowest 50% of atoms held. It has (111) terraces three atoms wide, between (100) steps. In rev-vdW-DF2's tests of this slab with Cl, CO and an adatom, a finer k-mesh than the energies' moved an energy of adsorption by up to 0.02 eV (1.3%), a wider cell (where the site was the same) by 0.006 eV (0.4%), and more held layers by 0.03 eV (1.7%), where the percentages are of those energies' mean size. The clean slab has no moment in rev-vdW-DF2, but r²SCAN+rVV10 has a magnetic state that is 2 meV an atom lower, which isn't used.", "method": "Plane-wave PAW DFT. rev-vdW-DF2 made the structures and vibrations, from starts that learned potentials proposed, and r²SCAN+rVV10, optB88-vdW and RPBE are single points on those structures. optB88-vdW is close kin to rev-vdW-DF2, so their agreement shows little, and RPBE has no dispersion, so it binds large fragments too weakly. A star marks what is adsorbed. Each fragment is alone in its cell on a clean face, where a film that grows is crowded and rough. Energies are electronic, with no zero-point energy unless they say so. The slab is Rh120, with its lowest 60 atoms held, in a cell of 1.78 nm² by 25 Å, with a dipole correction. Its k-mesh is 2×2 shifted for structures and 2×2 shifted for energies, which are extrapolated from a Gaussian smearing of 0.2 eV. Each energy had a search for lower electronic states. rev-vdW-DF2's also tested for a magnet, and the other methods have spin only where it found one. Free molecules and solids were relaxed in rev-vdW-DF2 too, in cells and meshes of their own, and each method has one cutoff for them and the slab. Atoms count as bonded within 1.22 times the sum of their covalent radii plus 0.1 Å, and hollows of different stacking aren't told apart. Wavenumbers are with the slab held still, so by the reduced mass the stretch of a bond to one of its atoms is too low, by up to about half where that atom is much the lighter.", "search": "The learned potential PET-MAD relaxed 112 starts, which were made by docking it at random sites. It then tried 96 changes to the lowest. Another learned potential relaxed 144 more starts. DFT relaxed 4 of the proposed structures.", "known_errors": ["Against 9 binding energies of H, O and small molecules on Ru, Rh and Ir, derived from measurements, the mean absolute error was 0.33 eV (29% of the mean size) in rev-vdW-DF2, 0.49 (43%) in r²SCAN+rVV10, 0.33 (29%) in optB88-vdW and 0.29 (25%) in RPBE. In rev-vdW-DF2, all of them were too strong. RPBE's error is mostly that of NH₃ and two alkanes, which it binds too weakly or not at all. In rev-vdW-DF2, 7 differences between them of over 0.2 eV (0.61 on average) were 25% off, and 100% had the right sign. So rev-vdW-DF2 missed our pass mark (0.2 eV and 25%, with differences under 50% off and 85% right in sign). Trends between faces are barely tested. No measured case had a halogen, a precursor or a large ligand, or was on Mo or a compound.", "In all 26 whole reactions that were checked against tabulated enthalpies (of metal halides, carbonyls and RuO₄), all four methods put the way from the gaseous precursor to the film too far uphill, by a mean 1.6 to 1.9 eV a molecule (47% to 57% of the mean size). Their spread doesn't show this error, and how it's shared among the steps is unknown.", "A random 75 early fragments were searched again, about three times as hard and from another seed. In rev-vdW-DF2 that found a state over 0.1 eV lower (3% of a mean formation energy) in 6 of them, by at most 0.8 eV. The larger ones among them had had about 50 to 65 starts on PET-MAD, where later ones have 112."], "first_starts_that_became_something_else_on_PET-MAD": {"Al(hfac)* + CH3*": 5, "Al(CF2C(O)CHC(CF3)O)(CH3)F*": 4, "Al(CF3C(O)CC(CF3)O)(CH3)* + H*": 3, "Al(CF2C(O)CHC(CF3)O)(CH3)* + F*": 1, "others": 2}, "formation_energy_eV": {"reaction": "Al(solid) + 6 CH4(g) + 2 H2O(g) + 6 HF(g) → Al(hfac)(CH3)* + 15 H2(g)", "rev-vdW-DF2": 5.29, "r²SCAN+rVV10": 5.3, "optB88-vdW": 4.91, "RPBE": 9.3, "range": "4.39 eV, 71% of their mean size (0.39 eV without RPBE)", "signs": "agree"}, "in_rev-vdW-DF2": {"bonded": "Al to 5 Rh; C to 1 Rh (×3); C to 2 Rh", "bonds_to_the_slab_Å": {"Al1–Rh(s)": [2.39, 2.67, 2.72, 3.08, 3.12], "C2–Rh(s)": [2.19], "C7–Rh(s)": [2.1], "C8–Rh(s)": [2.37, 2.39], "C10–Rh(s)": [2.1]}, "own_bonds_Å": {"Al1–C2": 2.28, "Al1–O6": 1.82, "O6–C7": 1.34, "C7–C8": 1.47, "C8–C10": 1.47, "Al1–O11": 1.82, "C10–O11": 1.34, "C10–C12": 1.53, "C12–F13": 1.37, "C12–F14": 1.35, "C12–F15": 1.35, "C7–C16": 1.53, "C16–F17": 1.35, "C16–F18": 1.35, "C16–F19": 1.37}, "bader_charge_e": 0.27, "bader_charges_e": {"Al1": 2.24, "C2": -0.38, "O6": -1.25, "C7": 0.58, "C8": -0.13, "C10": 0.58, "O11": -1.25, "C12": 1.73, "F13": -0.63, "F14": -0.61, "F15": -0.64, "C16": 1.73, "F17": -0.61, "F18": -0.64, "F19": -0.63}, "work_function_eV": {"clean": 5.14, "with_it": 5.27}, "d_band_centre_of_the_bonded_atoms_when_clean_eV": -1.76, "largest_move_of_a_slab_atom_Å": 0.24, "wavenumbers_cm-1": "23 35 56 62 67 72 84 109 122 141 179 180 196 210 218 227 250 280 287 345 370 391 406 413 478 509 532 534 587 607 622 658 673 703 728 740 757 814 881 984 1018 1042 1063 1098 1113 1182 1225 1232 1234 1260 1357 1363 1392 2806 2849 2911 3098", "poses_and_their_eV_above_it_on_the_structures_mesh": [["Al to 5 Rh; C to 1 Rh (×3); C to 2 Rh", 0.0], ["Al to 1 Rh; C to 1 Rh (×2); C to 2 Rh", 0.23]], "structure_Å": "Al1 0.00 0.00 0.93; C2 2.10 0.45 1.68; H3 2.44 1.47 1.96; H4 1.35 0.22 2.47; H5 2.90 -0.28 1.92; O6 -0.39 -1.42 2.02; C7 -1.71 -1.63 2.08; C8 -2.66 -0.51 2.03; H9 -3.68 -0.71 2.39; C10 -2.21 0.88 2.06; O11 -0.90 1.18 1.99; C12 -2.97 1.82 2.99; F13 -2.82 3.13 2.62; F14 -2.51 1.73 4.26; F15 -4.30 1.56 3.02; C16 -2.07 -2.80 2.99; F17 -1.69 -2.54 4.27; F18 -3.40 -3.06 3.01; F19 -1.43 -3.94 2.62; Rh(s) -0.59 1.30 -1.38; Rh(s) -0.05 -1.34 -1.37; Rh(s) 1.87 0.43 -0.49; Rh(s) -2.87 0.85 0.08; Rh(s) -2.32 -1.83 0.08"}, "run_times": ["a search for a fragment's poses with the learned potential PET-MAD (139 atoms): 2,175 s on 16 vCPUs (Intel Xeon).", "relaxations with a learned potential, and not DFT (139 atoms): 37 s on one shared H100.", "rev-vdW-DF2 relaxation of a slab, 5 runs (120 to 139 atoms): 124 to 1,507 s each on 16 vCPUs (AMD EPYC, Intel Xeon).", "rev-vdW-DF2 single point on a slab, with a search for lower electronic states, 3 runs (120 to 139 atoms): 351 to 948 s each on 16 vCPUs (Intel Xeon).", "r²SCAN+rVV10 single point on a slab, with a search for lower electronic states, 2 runs (120 to 139 atoms): 295 to 308 s each on 16 vCPUs (AMD EPYC).", "optB88-vdW single point on a slab, with a search for lower electronic states, 2 runs (120 to 139 atoms): 85 to 186 s each on 16 vCPUs (AMD EPYC, Intel Xeon).", "RPBE single point on a slab, with a search for lower electronic states, 2 runs (120 to 139 atoms): 92 to 174 s each on 16 vCPUs (AMD EPYC, Intel Xeon).", "rev-vdW-DF2 force constants of an adsorbate by finite differences in the DFT code, 4 runs (139 atoms): 1,158 to 2,160 s each on 16 vCPUs (AMD EPYC)."]}